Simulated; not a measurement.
{"formula": "Sb2Se3", "space_group": "C2/m", "property": "self-trapping of a carrier as a small polaron", "of": {"carrier": "electron"}, "method": {"name": "r²SCAN+rVV10 supercell at one k-point, searched from several distortions in PBEsol, with the carrier's self-interaction avoided by taking its energy from an orbital of the distorted, neutral cell and its forces from a run with a twentieth of it", "program": "VASP 6.6.1, with our DFT code for the permittivities", "known_error": "In 34 cases in oxides and halides, of which only three were free holes, it agreed with measurement on whether a carrier traps itself."}, "notes": ["A starting distortion around a single atom was calculated for Sb, and for no other element.", "Only a few of the crystal's bonds and sites were distorted, so a trap elsewhere isn't ruled out.", "The values leave out spin–orbit coupling.", "The remaining notes are on the crystal's structure and ground state.", "Without spin–orbit coupling, a narrow gap in r²SCAN+rVV10 of a compound of Sb, Te, Hg or Tl can be too wide as well as too narrow."], "caution": "The crystal's structure or ground state is in some doubt; see the notes after the results.", "structure": {"cell": {"a": 14.096, "b": 4, "c": 9.913, "beta": 96.68}, "sites": [["Sb", "4i", 0.1142, 0, 0.4524], ["Sb", "4i", 0.3044, 0, 0.8632], ["Se", "4i", 0.1245, 0, 0.9616], ["Se", "4i", 0.2761, 0, 0.3452], ["Se", "4i", 0.4689, 0, 0.7088]], "relaxed_in": "r²SCAN+rVV10", "starting_structure": "a guess, made by putting other elements into another crystal's structure, and relaxing or resizing it with learned potentials"}, "values": {"trapping_energy_eV": 0.0}, "ground_state": {"method": "r²SCAN+rVV10", "program": "our DFT code", "energy_above_hull_meV_per_atom": 16, "magnetic_order": "none"}, "notes_on_the_results": {"notes": ["The supercell has 50 atoms, and its images lie 9.9 Å apart. In that cell, at one mean-value k-point, away from Γ, VASP relaxed four starting distortions with PBEsol, in which none bound the electron, and then the likeliest of them with r²SCAN+rVV10. In r²SCAN+rVV10, at that k-point, the undistorted cell's lowest empty orbital is 50% on Se and 50% on Sb, counting only what lies within spheres about the atoms, which would miss much of it if it is s-like.", "No self-trapped electron was found. From the likeliest starting structure it spread too far to count as localised in both functionals, even when the forces that it exerts on the atoms were artificially increased. So the trapping energy is given as 0. A large polaron, wider than the cell, isn't ruled out.", "The remaining notes are on the crystal's structure and ground state.", "The crystal lies 16 meV per atom above another structure of this formula, a measured one (COD 1537807) in space group Pnma, whose strongest bonds, judged by their lengths, form chains."]}, "run_times": {"this_property": ["Our DFT code, r²SCAN single point, 2 runs (10 atoms): 9 s (40 k-points) and 14 s (144 k-points) on 4 vCPUs (AMD EPYC).", "Our DFT code, r²SCAN single point with band energies (10 atoms, 96 k-points, bands at 141 k-points): 16 s on 16 vCPUs (AMD EPYC).", "Our DFT code, r²SCAN single point with band energies, 3 runs (10 atoms, 96 k-points): from 12 s (bands at 10 k-points) to 18 s (bands at 39 k-points) on 4 vCPUs (AMD EPYC), summing to 47 s.", "Our DFT code, r²SCAN DFPT Γ-point phonons, permittivity and Born charges with their ground state (10 atoms, 144 k-points, further k-points of its own for the field's response): 2.8 min on 16 vCPUs (AMD EPYC)."]}}